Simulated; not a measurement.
{"title": "Co-reactant's ligand exchange, on hydroxylated monoclinic ZrO₂(-111), with 4.5 bridging OH per nm²: first AlMe₂Cl monomer binds at O–H and loses Me as CH₄; and in this step H₂O replaces the grafted group's Me with OH, releasing CH₄", "sort": "co-reactant's ligand exchange", "process": "Steps of this sort occur in a co-reactant's half-cycle of atomic layer deposition. These molecules and this surface are one of many combinations that were calculated for comparison, and need not be a working process.", "equation": "O–AlMeCl* + H₂O → O–AlCl(OH)* + CH₄", "notation": "A star marks what is bound to the surface. The atoms before a grafted atom count the surface's hydrogens that its ligands have taken, and it may be bonded to more. Me is methyl.", "surface": "hydroxylated monoclinic ZrO₂(-111), with 4.5 bridging OH per nm², carrying the product of O–H* + AlMe₂Cl → O–AlMeCl* + CH₄. Its Al atom is bonded to two O of the face's own", "molecules": ["AlMe₂Cl, chlorodimethylaluminium (DMAC)", "H₂O, water", "CH₄, methane"], "series": [{"series": "on several surfaces: first AlMe₂Cl monomer binds at X–H and loses Me as CH₄; and in this step H₂O replaces the grafted group's Me with OH, releasing CH₄", "what_changes": "the surface", "here": "hydroxylated monoclinic ZrO₂(-111), with 4.5 bridging OH per nm²"}, {"series": "on hydroxylated monoclinic ZrO₂(-111), with 4.5 bridging OH per nm²: first a precursor of Al binds at O–H and loses Me as CH₄; and in this step H₂O replaces the grafted group's Me with OH, releasing CH₄", "what_changes": "the rest of the precursor", "here": "AlMe₂Cl monomer"}], "method": {"slab": "The slab was cut from the bulk crystal, with 3 trilayers, of which the lowest is held. Water was split on it, at places that were sought with the learned potential PET-MAD and ranked in r²SCAN+rVV10. Its back has the same ending, which is held too. The cell has r²SCAN+rVV10's own lattice constants. Every OH bridges two Zr, whereas half of those on the like face of HfO₂ are terminal, so the two differ in their sites as well as their cation. For this record DFT relaxed all but the 45 held atoms of the slab's 131 (AlZr₃₆CH₁₄O₇₈Cl), in a periodic cell of 11.97 by 12.18 Å at 114° (1.33 nm²) that is 27.5 Å high. Any DFT that went into making the slab beforehand, as for its lattice constants, was done in our DFT code, another plane-wave PAW code.", "dft": "Plane-wave PAW DFT in VASP 6.6.1, with a cutoff of 500 eV, the Γ point alone, Gaussian smearing of 0.01 eV and a dipole correction. Each gas is one molecule in a box, at the same cutoff. The PAW datasets are VASP's Al, C_GW_new, Cl_h, H_GW, O_GW_new and Zr_sv_GW, whose projectors are applied in real space on slabs. Structures were converged on r²SCAN+rVV10's own forces, to 0.03 eV/Å unless a doubt says otherwise, by our optimiser, in which a learned potential only chooses the next point. Each energy is then a single point from a fresh start, with its total moment held at a whole number. Where a closed shell on a slab had orbitals that polarise easily, or a narrow gap, a start with opposed moments was tried too, and a triplet if that won, if the gap was narrow or, in r²SCAN+rVV10, if one atom had filled and empty levels close together. A molecule with a small gap was tried at other total moments. Other methods began from r²SCAN+rVV10's moments, and on a slab kept an open shell's total. The lowest state is given, and that search can miss a lower one. The values in HSE06-D3(BJ), rev-vdW-DF2 and RPBE are such single points on r²SCAN+rVV10's structures, and not those methods' own minima or saddles. RPBE has no dispersion term, so can put a state that dispersion binds, as it does a large adsorbed molecule, far too high. Short launches in RPBE start each run, seed its spins, and print the charges of r²SCAN+rVV10's orbitals, which they then hold still. Their energies and forces, of which VASP can warn, aren't used.", "search": "Paths were searched with the potential PET-MAD (PET-MAD-S 1.6, learned from r²SCAN without spin), with D3(BJ) added. From 3 choices of reacting atoms it relaxed 214 poses with the bonds half made, tried to climb from 33 of them to saddles, and drove the bonds from 20 other starts, and found 35 paths, repeats included. The choices were of these sorts: at the grafted Al, with the molecule's hydrogen going straight to the Me; at the grafted Al, with the molecule's proton passed on by an OH bonded to two Zr. A second learned potential made 154 further searches for saddles and relaxed 200 poses of the adsorbed gas. The path that is given began as the second potential's proposal. 5 of the lowest paths were then tried in DFT. The record gives one that runs downhill from the gas if there is one, and otherwise the lowest, preferring those without side reactions. Each saddle has a negative curvature in DFT, and was followed down on both sides. A lower path, or another reaction altogether, may exist. Any barrier between the gas and the path's start wasn't searched for in DFT.", "zero_point_terms": "They are harmonic, from the vibrations of 11 atoms at and around the reacting bonds, with all the others held. Each is for r²SCAN+rVV10's own states, and needn't suit a method whose value is between others. DFT's are from central differences of 0.03 Å, which soften the turning of an X–H, so that a free H₂'s or HF's reads up to about 200i cm⁻¹. "}, "known_errors": ["This sort of step missed our check against measurements. Against 4 measured apparent activation energies, of silanes with silica's OH and of water with Al–CH₃, with zero-point terms added, r²SCAN+rVV10 was off by 0.27 eV on average (31% of their mean size), and too low in 2. On the same structures the error was 0.26 eV (30%) in HSE06-D3(BJ), 0.28 eV (33%) in rev-vdW-DF2, 0.48 eV (56%) in RPBE. Of 5 differences over 0.3 eV between those cases, r²SCAN+rVV10 had the right sign in 3, and was off by 0.45 eV (55%) on average. One reference was measured in supercritical CO₂, and one is our slope through two measured rates. No barrier of a metal precursor, or on a nitride, was checked. As a rough test of energies, one molecule's ligand exchanges in r²SCAN+rVV10 released this share of a whole cycle's measured heat, which includes the film's condensation: 72% for Al₂O₃. These checks, and any counts of repeated searches, are from calculations in our DFT code, another code. On our DFT code's structures for 81 cases, VASP's barriers and energies differed from that code's by a mean 0.016 eV in r²SCAN+rVV10 (1.4% of their mean size), by 0.009 eV or less in HSE06-D3(BJ) and RPBE (under 1%), and by 0.031 eV in rev-vdW-DF2 (3%). In the 38 quickest of 64 cases that were repeated whole, r²SCAN+rVV10's values differed by a median 0.013 eV (1%). But three of those searches ended with another path or site, and had values up to fourfold, or 1.5 eV, apart.", "In 97 random steps of this kind, searched with one potential, a second search with twice the tries found a path more than 0.1 eV lower, or one with no barrier, in 16, where barriers averaged 0.9 eV. Three slower ones hadn't ended, and neither search can find a mechanism that wasn't among its routes.", "In our DFT code, a finer k-mesh moved barriers and reaction energies by under 0.01 eV on average (under 1%), and by 0.17 eV at most.", "Energies are electronic ones, extrapolated to no smearing, with no zero-point, thermal or entropy terms and no spin–orbit coupling. They hold for this slab and coverage, and the slab's size wasn't varied for this case."], "doubts": ["Some of these results are doubtful; see the notes after them."], "reacting_bonds": {"site_and_mechanism": "at the grafted Al, with the molecule's hydrogen going straight to the Me", "bonds_to_form": ["H133–C127", "Al126–O132"], "bonds_to_break": ["O132–H133", "Al126–C127"]}, "outcome": "One saddle was found on the path.", "values": [{"quantity": "barrier", "definition": "The energy of the saddle less that of the adsorbed complex. The path itself starts 0.77 eV above the latter, and no barrier between those two was calculated.", "eV": {"r²SCAN+rVV10": 1.36, "HSE06-D3(BJ)": 1.46, "rev-vdW-DF2": 1.35, "RPBE": 1.32}, "agreement": "The slab's 3 methods with dispersion span 0.11 eV, or 8% of r²SCAN+rVV10's value.", "zero_point_term_to_add_eV": {"r²SCAN+rVV10": -0.11}}, {"quantity": "saddle's energy from the gas", "definition": "The energy of the saddle less that of the reactants apart. It's negative where the saddle lies below the gas's level.", "eV": {"r²SCAN+rVV10": 0.0, "HSE06-D3(BJ)": 0.16, "rev-vdW-DF2": 0.12, "RPBE": 0.65}, "agreement": "The slab's 3 methods with dispersion span 0.16 eV.", "zero_point_term_to_add_eV": {"r²SCAN+rVV10": 0.01}}, {"quantity": "reverse barrier", "definition": "The energy of the saddle less that of the path's end.", "eV": {"r²SCAN+rVV10": 1.98, "HSE06-D3(BJ)": 1.97, "rev-vdW-DF2": 1.92, "RPBE": 2.11}, "agreement": "The slab's 3 methods with dispersion span 0.06 eV, or 3% of r²SCAN+rVV10's value.", "zero_point_term_to_add_eV": {"r²SCAN+rVV10": -0.1}}, {"quantity": "adsorption energy", "definition": "The energy of the adsorbed complex less that of the reactants apart. It's negative where the gas binds, before it reacts. Only places near the reacting sites were searched.", "eV": {"r²SCAN+rVV10": -1.36, "HSE06-D3(BJ)": -1.3, "rev-vdW-DF2": -1.24, "RPBE": -0.67}, "agreement": "The slab's 3 methods with dispersion agree on the sign, and span 0.12 eV, or 9% of r²SCAN+rVV10's value. RPBE, without dispersion, has the same sign as r²SCAN+rVV10.", "zero_point_term_to_add_eV": {"r²SCAN+rVV10": 0.11}}, {"quantity": "reaction energy", "definition": "The energy of the products apart less that of the reactants apart. It's negative where the step releases energy. The surface after was relaxed from this path's end, and may not be in its lowest form.", "eV": {"r²SCAN+rVV10": -1.82, "HSE06-D3(BJ)": -1.64, "rev-vdW-DF2": -1.68, "RPBE": -1.53}, "agreement": "The slab's 3 methods with dispersion agree on the sign, and span 0.18 eV, or 10% of r²SCAN+rVV10's value. RPBE, without dispersion, has the same sign as r²SCAN+rVV10.", "zero_point_term_to_add_eV": {"r²SCAN+rVV10": 0.07}}, {"quantity": "reaction energy before anything leaves", "definition": "The energy of the path's end less that of the reactants apart.", "eV": {"r²SCAN+rVV10": -1.98, "HSE06-D3(BJ)": -1.81, "rev-vdW-DF2": -1.8, "RPBE": -1.47}, "agreement": "The slab's 3 methods with dispersion agree on the sign, and span 0.18 eV, or 9% of r²SCAN+rVV10's value. RPBE, without dispersion, has the same sign as r²SCAN+rVV10.", "zero_point_term_to_add_eV": {"r²SCAN+rVV10": 0.1}}, {"quantity": "desorption energy of what leaves", "definition": "The energy of the products apart less that of the path's end. It includes the surface's relaxation afterwards, and no barrier to it was searched for.", "eV": {"r²SCAN+rVV10": 0.16, "HSE06-D3(BJ)": 0.17, "rev-vdW-DF2": 0.12, "RPBE": -0.07}, "agreement": "The slab's 3 methods with dispersion agree on the sign, and span 0.05 eV, or 31% of r²SCAN+rVV10's value. RPBE, without dispersion, has the opposite sign to r²SCAN+rVV10.", "zero_point_term_to_add_eV": {"r²SCAN+rVV10": -0.03}}], "rate_constants": {"about": "log₁₀ of rates in s⁻¹ over one saddle at one site, by harmonic transition-state theory. Each takes its method's energies, and r²SCAN+rVV10's quantum vibrations of the atoms that the zero-point terms cover, with those under 50 cm⁻¹ raised to that. The spread is that of the methods with dispersion. It isn't the whole error, since tunnelling, other paths, anharmonic motion and the other atoms' entropy are left out. None is given where a barrier is too low for the theory, or from a molecule that the method binds by under 3kT. They haven't been checked against measurements, and aren't rates of growth or etching.", "tables": [{"of": "From the gas over the saddle. It's for a free site and an ideal gas at 1 Torr, and holds while adsorbed molecules mostly desorb again. None is given where they would mostly fill the site.", "rates": [{"celsius": 300, "log10_per_second": {"r²SCAN+rVV10": null, "HSE06-D3(BJ)": 0.2, "rev-vdW-DF2": 0.6, "RPBE": -4.1}}, {"celsius": 400, "log10_per_second": {"r²SCAN+rVV10": 1.6, "HSE06-D3(BJ)": 0.4, "rev-vdW-DF2": 0.7, "RPBE": -3.2}, "spread_in_decades": 1.2}]}, {"of": "From the adsorbed complex over the saddle. The molecule can desorb instead, so this doesn't rank gases by how readily they react.", "rates": [{"celsius": 100, "log10_per_second": {"r²SCAN+rVV10": -4.8, "HSE06-D3(BJ)": -6.2, "rev-vdW-DF2": -4.7, "RPBE": -4.3}, "spread_in_decades": 1.5}, {"celsius": 200, "log10_per_second": {"r²SCAN+rVV10": -1.2, "HSE06-D3(BJ)": -2.3, "rev-vdW-DF2": -1.1, "RPBE": -0.8}, "spread_in_decades": 1.2}, {"celsius": 300, "log10_per_second": {"r²SCAN+rVV10": 1.1, "HSE06-D3(BJ)": 0.2, "rev-vdW-DF2": 1.2, "RPBE": 1.5}, "spread_in_decades": 1.0}, {"celsius": 400, "log10_per_second": {"r²SCAN+rVV10": 2.8, "HSE06-D3(BJ)": 2.0, "rev-vdW-DF2": 2.8, "RPBE": 3.1}, "spread_in_decades": 0.8}]}, {"of": "Backwards from the path's end over the saddle. The molecule can desorb instead, so this doesn't rank gases by how readily they react.", "rates": [{"celsius": 100, "log10_per_second": {"r²SCAN+rVV10": -14.5, "HSE06-D3(BJ)": -14.4, "rev-vdW-DF2": null, "RPBE": null}}, {"celsius": 200, "log10_per_second": {"r²SCAN+rVV10": -9.2, "HSE06-D3(BJ)": -9.2, "rev-vdW-DF2": null, "RPBE": null}}]}]}, "notes": ["A separate search over sites and conformers found no product of this equation alone that lies more than 0.05 eV below this path's.", "HSE06-D3(BJ)'s exact exchange is on VASP's coarser grid (PRECFOCK = Fast). "], "states": {"about": "All of these are r²SCAN+rVV10's, unless a key names another method. An atom's number is its place in the cell, and a bonded neighbour is any atom within about 1.3 times the sum of the covalent radii, which at a saddle can be a mere contact. Energies count from the surface before the step, with any arriving gas far away. An imaginary wavenumber is from DFT's curvature along a direction that the optimiser's model gave, so its size is roughly a lower limit. Stiff vibrations are the harmonic ones above 1300 cm⁻¹, of the atoms around the reacting bonds alone. A slab's gap and edges are those of the whole thin slab at its k-points, surface states and underside included, so they aren't the material's own. Where a molecule has no bound empty level, its LUMO is a state of its box. The dipole is the whole cell's, and is positive where its positive end is on top. Bader's charges are from VASP's smooth valence density, in basins that critic2 found, and in tests lay up to 0.23 e from those of our DFT code (about 6% of Si's, and 10% of H's). ", "in_order": [{"state": "the surface before the step", "is": "a minimum", "lengths_Å": {"Al126–C127": 1.95}, "stiff_vibrations_per_cm": [1436, 1444, 2999, 3075, 3078], "bonded_neighbours_Å": {"Al126": "O119 1.73, O107 1.81, C127 1.95, Cl131 2.22", "C127": "H128 1.10, H130 1.10, H129 1.10, Al126 1.95"}, "bader_charges_e": {"Al126": 2.38, "C127": -0.73}, "gap_eV": {"r²SCAN+rVV10": 4.34, "HSE06-D3(BJ)": 5.45}, "band_edges_from_the_vacuum_eV": {"r²SCAN+rVV10": {"highest_filled": -6.9, "lowest_empty": -2.55}, "HSE06-D3(BJ)": {"highest_filled": -7.62, "lowest_empty": -2.17}}, "dipole_e_Å": -0.31}, {"state": "the arriving gas", "is": "a molecule of H₂O", "lengths_Å": {"O132–H133": 0.96}, "stiff_vibrations_per_cm": [1629, 3778, 3882], "bonded_neighbours_Å": {"O132": "H133 0.96, H134 0.96", "H133": "O132 0.96"}, "bader_charges_e": {"O132": -1.25, "H133": 0.62}, "homo_lumo_gap_eV": {"r²SCAN+rVV10": 7.19, "HSE06-D3(BJ)": 7.95}}, {"state": "the adsorbed complex", "is": "a minimum off the path, the lowest that was found with the gas whole, which may lie at another site", "energy_eV": -1.36, "lengths_Å": {"O132–H133": 1.0, "O132–Zr101": 2.32, "H133–O119": 1.67}, "stiff_vibrations_per_cm": [1434, 1440, 1657, 2995, 3007, 3066, 3083, 3642], "bonded_neighbours_Å": {"Zr101": "O80 2.05, O106 2.06, O112 2.10, O95 2.13, O110 2.17, O90 2.27, O132 2.32", "O119": "Al126 1.74, Zr97 2.03", "O132": "H134 0.97, H133 1.00, Zr101 2.32", "H133": "O132 1.00"}, "bader_charges_e": {"Zr101": 2.68, "O119": -1.46, "O132": -1.34, "H133": 0.68, "sum over the atoms from the gas": 0.01}, "gap_eV": {"r²SCAN+rVV10": 4.35, "HSE06-D3(BJ)": 5.45}, "dipole_e_Å": -0.26, "other_bonds_since_the_reactants": "Zr101–O132 formed"}, {"state": "the path's start", "is": "a minimum", "energy_eV": -0.59, "lengths_Å": {"H133–C127": 1.99, "Al126–O132": 3.09, "O132–H133": 0.97, "Al126–C127": 1.97}, "other_bonds_since_the_reactants": "Zr100–O132 formed"}, {"state": "the saddle", "is": "a saddle", "energy_eV": 0.0, "lengths_Å": {"H133–C127": 1.49, "Al126–O132": 2.07, "O132–H133": 1.14, "Al126–C127": 2.11}, "angles_deg": {"O132–H133–C127": 160, "Al126–C127–H133": 59, "H133–O132–Al126": 63, "C127–Al126–O132": 77}, "imaginary_wavenumber_per_cm": 846, "stiff_vibrations_per_cm": [1367, 1444, 1457, 1820, 2998, 3058, 3121, 3437], "bonded_neighbours_Å": {"Al126": "O119 1.73, O107 1.83, O132 2.07, H133 1.86, C127 2.11, Cl131 2.27", "C127": "H129 1.09, H128 1.10, H130 1.10, Al126 2.11", "O132": "H134 0.98, H133 1.14, Al126 2.07, Zr100 2.40", "H133": "O132 1.14, Al126 1.86"}, "bader_charges_e": {"Al126": 2.44, "C127": -0.64, "O132": -1.42, "H133": 0.52}, "gap_eV": {"r²SCAN+rVV10": 4.39, "HSE06-D3(BJ)": 5.5}, "dipole_e_Å": -0.13, "other_bonds_since_the_reactants": "Zr100–O132 formed"}, {"state": "the path's end", "is": "a minimum", "energy_eV": -1.98, "lengths_Å": {"H133–C127": 1.09, "Al126–O132": 1.75, "O132–H133": 2.93, "Al126–C127": 3.29}, "bonded_neighbours_Å": {"Al126": "O119 1.72, O132 1.75, O107 1.78, Cl131 2.16", "C127": "H129 1.09, H130 1.09, H133 1.09, H128 1.09", "O132": "H134 0.96, Al126 1.75, Zr100 2.37", "H133": "C127 1.09"}, "bader_charges_e": {"Al126": 2.44, "C127": 0.0, "O132": -1.44, "H133": 0.02}, "gap_eV": {"r²SCAN+rVV10": 4.4, "HSE06-D3(BJ)": 5.5}, "dipole_e_Å": -0.07, "other_bonds_since_the_reactants": "Zr100–O132 formed"}, {"state": "the surface after the step", "is": "a minimum", "lengths_Å": {"Al126–O132": 1.75}, "stiff_vibrations_per_cm": [3853], "bonded_neighbours_Å": {"Al126": "O119 1.72, O132 1.75, O107 1.78, Cl131 2.16", "O132": "H134 0.96, Al126 1.75, Zr100 2.39"}, "bader_charges_e": {"Al126": 2.44, "O132": -1.45}, "gap_eV": {"r²SCAN+rVV10": 4.4, "HSE06-D3(BJ)": 5.5}, "band_edges_from_the_vacuum_eV": {"r²SCAN+rVV10": {"highest_filled": -6.72, "lowest_empty": -2.32}, "HSE06-D3(BJ)": {"highest_filled": -7.43, "lowest_empty": -1.93}}, "dipole_e_Å": -0.14, "other_bonds_since_the_reactants": "Zr100–O132 formed"}, {"state": "the leaving gas", "is": "a molecule of CH₄", "lengths_Å": {"H133–C127": 1.09}, "bonded_neighbours_Å": {"C127": "H133 1.09, H130 1.09, H129 1.09, H128 1.09", "H133": "C127 1.09"}, "bader_charges_e": {"C127": 0.01, "H133": -0.03}, "homo_lumo_gap_eV": {"r²SCAN+rVV10": 9.67, "HSE06-D3(BJ)": 10.15}}]}, "structures": {"about": "Positions in Å of the reacting groups and the atoms that hold them, with the vacuum along +z. The slab is periodic in its plane, so two bonded atoms may be printed a cell apart. The minima and saddles are r²SCAN+rVV10's.", "the path's start": "Zr100 10.27 -0.43 14.48; O107 9.83 1.56 15.31; O119 7.50 1.95 16.39; Al126 9.11 1.76 16.97; C127 9.21 0.59 18.55; H128 8.51 1.10 19.23; H129 10.15 0.52 19.11; H130 8.80 -0.42 18.43; Cl131 10.12 3.67 17.48; O132 11.14 -0.57 16.72; H133 10.60 -0.36 17.49; H134 11.37 -1.51 16.74", "the saddle": "Zr100 10.27 -0.44 14.44; O107 9.89 1.63 15.17; O119 7.62 1.47 16.39; Al126 9.27 1.50 16.89; C127 9.49 1.00 18.93; H128 8.64 1.64 19.16; H129 10.38 1.46 19.38; H130 9.28 0.07 19.48; Cl131 9.97 3.61 17.35; O132 10.02 -0.43 16.83; H133 9.88 0.02 17.87; H134 9.40 -1.18 16.69", "the path's end": "Zr100 10.26 -0.47 14.48; O107 9.87 1.70 15.00; O119 7.66 1.52 16.35; Al126 9.35 1.47 16.69; C127 8.26 0.25 19.55; H128 7.68 0.79 18.80; H129 7.85 0.47 20.54; H130 8.19 -0.82 19.36; Cl131 10.09 3.27 17.63; O132 10.17 -0.07 16.81; H133 9.31 0.56 19.54; H134 9.89 -0.82 17.35"}, "notes_on_the_results": {"doubts": ["The path's start lies 0.77 eV above the adsorbed complex. No path up to it was converged, so a higher saddle may lie there. Or a much easier way may start from that complex.", "In the adsorbed complex, from which the barrier counts, the gas is bonded to Zr101 and not to the reacting site. By the saddle that hold has given way to Zr100–O132, and the value includes that change."]}, "run_times": ["search for the lowest product with the learned potential PET-MAD and D3(BJ), 2 runs (134 to 136 atoms): 359 to 369 s each on 16 vCPUs (Intel Xeon).", "first guesses at the step's saddles with the learned potential PET-MAD and D3(BJ), 2 runs (134 to 136 atoms): 552 to 959 s each on 16 vCPUs (AMD EPYC).", "relaxations with a learned potential, and not DFT, 3 runs (129 to 134 atoms): 28 to 55 s each on one shared H100.", "checks of the proposed structures with the learned potential PET-MAD and D3(BJ), 3 runs (134 to 136 atoms): 46 to 169 s each on 8 vCPUs (Intel Xeon).", "r²SCAN+rVV10 relaxation in VASP, with the learned potential PET-MAD choosing the steps, 13 runs (126 to 134 atoms): 409 to 1,160 s each on 32 vCPUs (AMD EPYC, Intel Xeon).", "r²SCAN+rVV10 single point in VASP, after a rough start in RPBE, 16 runs (126 to 134 atoms): 315 to 813 s each on 32 vCPUs (AMD EPYC, Intel Xeon).", "r²SCAN+rVV10 relaxation of a molecule in VASP, with the learned potential PET-MAD choosing the steps, 4 runs (3 to 10 atoms): 79 to 507 s each on 8 vCPUs (AMD EPYC, Intel Xeon).", "r²SCAN+rVV10 single point of a molecule in VASP, after a rough start in RPBE, 4 runs (3 to 10 atoms): 86 to 121 s each on 8 vCPUs (AMD EPYC, Intel Xeon).", "relaxations with the learned potential PET-MAD and D3(BJ), 2 runs (129 to 131 atoms): 100 to 105 s each on 16 vCPUs (AMD EPYC).", "search for the step's paths with the learned potential PET-MAD and D3(BJ) (134 atoms): 7,117 s on 16 vCPUs (AMD EPYC).", "searches for saddles and their ends with a learned potential, and not DFT, 3 runs (134 atoms): 28 to 517 s each on one shared H100.", "turning groups about their bonds, with no energies: 2 s on 4 vCPUs (AMD EPYC).", "r²SCAN+rVV10 search for saddles and their ends in VASP, with the learned potential PET-MAD choosing the steps (134 atoms): 12,307 s on 32 vCPUs (Intel Xeon).", "rev-vdW-DF2 single point of a molecule in VASP, after a rough start in RPBE, 2 runs (3 to 5 atoms): 29 to 31 s each on 8 vCPUs (AMD EPYC, Intel Xeon).", "RPBE single point of a molecule in VASP, after a rough start in RPBE, 2 runs (3 to 5 atoms): 16 to 17 s each on 8 vCPUs (AMD EPYC, Intel Xeon).", "HSE06-D3(BJ) single point of a molecule in VASP, after a rough start in RPBE, 2 runs (3 to 5 atoms): 21 to 25 s each on 8 vCPUs (AMD EPYC, Intel Xeon).", "rev-vdW-DF2 single point in VASP, after a rough start in RPBE, 5 runs (129 to 134 atoms): 327 to 653 s each on 16 vCPUs (AMD EPYC, Intel Xeon).", "RPBE single point in VASP, after a rough start in RPBE, 5 runs (129 to 134 atoms): 255 to 572 s each on 16 vCPUs (AMD EPYC, Intel Xeon).", "HSE06-D3(BJ) single point in VASP, after a rough start in RPBE, 5 runs (129 to 134 atoms): 1,118 to 1,495 s each on 32 vCPUs (AMD EPYC, Intel Xeon).", "r²SCAN+rVV10 force constants by finite differences in VASP, 5 runs (129 to 134 atoms): 4,340 to 15,355 s each on 32 vCPUs (AMD EPYC, Intel Xeon).", "r²SCAN+rVV10 force constants by finite differences in VASP, 2 runs (3 to 5 atoms): 363 to 622 s each on 8 vCPUs (AMD EPYC, Intel Xeon)."]}